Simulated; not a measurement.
{"formula": "NaCu3V4O12", "space_group": "Im-3", "property": "orbital make-up of the electronic states", "method": {"name": "r²SCAN, with Löwdin's projections of the states", "program": "our DFT code", "known_error": "In our tests on 61 crystals, our DFT code and VASP agreed within 0.05 eV on a centre and 1 point on a share nine times in ten, but another choice of orbitals often changes a share by 10 to 60% of itself, and typically moves a centre by 0.1 eV, or by 0.3 for an early metal's d and 0.7 for a metal's p."}, "notes": ["Our DFT code projects the states on free atoms' orbitals, made orthogonal by Löwdin's method, and our own script averages over energy, so counts and shares are approximate.", "A shell's centre is the mean energy of the middle 80% of its filled states, over all its element's atoms, and its marks are the means around their 10% and 90% points. Its count includes its share of the bonds, so a formally empty shell has one too.", "What a shell has below the lowest energy that is counted, as in the 2s bands of N, O and F, is left out, so its count can be short.", "Energies are from the Fermi level, and states are counted down to −12 eV. A shell may have gaps between its marks, so its centre is a mean and needn't be a level. Weight in a distant band can pull a mark far out, and the centre too.", "Densities of states are of both spins, and are converged to about 5%, except beside narrow peaks and in dips. Those at the Fermi level are averaged over about 0.1 eV, so beside a steep edge they take in its tail.", "The rest of the states lies in shells that aren't named, such as most elements' outer s, or in no orbital, as between the atoms. Most metals' empty p shells aren't projected on, so their neighbours' counts and shares take in part of that weight.", "The remaining notes are on the crystal's structure and ground state.", "r²SCAN binds monovalent Cu in oxides too weakly against divalent Cu and the metal, by about 0.1 eV for each Cu atom in our test against measurement. So it makes Cu₂O unstable against CuO and Cu, though the real one is stable.", "Without a U, r²SCAN can turn an insulating oxide or halide with moments into a metal.", "r²SCAN can give a metal moments that are too large, or that the real one lacks, and can choose the wrong order."], "structure": {"cell": {"a": 7.222}, "sites": [["Na", "2a", 0, 0, 0], ["Cu", "6b", 0, 0.5, 0.5], ["V", "8c", 0.25, 0.25, 0.25], ["O", "24g", 0, 0.186, 0.3028]], "relaxed_in": "r²SCAN", "starting_structure": "a calculated one from the Materials Cloud three-dimensional crystals database, as copied in the data set Massive Atomic Diversity"}, "values": {"filled_shells": {"Cu 3d": {"electrons_per_atom": 9.3, "centre_eV": -2.33, "lower_mark_eV": -5.2, "upper_mark_eV": -1.1}, "V 3d": {"electrons_per_atom": 3.0, "centre_eV": -4.34, "lower_mark_eV": -6.9, "upper_mark_eV": -0.4}, "O 2p": {"electrons_per_atom": 4.9, "centre_eV": -4.59, "lower_mark_eV": -6.8, "upper_mark_eV": -2.0}}, "states_at_the_fermi_level_per_eV_per_atom": 0.24, "mean_states_per_eV_per_atom_in_ranges_from_the_fermi_level": {"−1.5 to 0 eV": 0.37, "−0.3 to 0 eV": 0.2, "0 to 0.3 eV": 0.28, "0 to 1.5 eV": 0.49}, "shares_at_the_fermi_level_percent": {"V 3d": 64, "O 2p": 17, "Cu 3d": 17, "the rest": 2}, "states_at_the_fermi_level_per_eV_per_atom_of_its_element": {"Cu 3d": 0.27, "V 3d": 0.76, "O 2p": 0.068}}, "ground_state": {"method": "r²SCAN", "program": "our DFT code", "energy_above_hull_meV_per_atom": 33, "magnetic_order": "ferrimagnetic"}, "notes_on_the_results": {"notes": ["Within 1.5 eV of the Fermi level the density of states, per eV and atom and averaged over about 0.1 eV, is highest (1.03) at the upper end of that range. Within 1.5 eV of the Fermi level it is lowest (0.19) at −0.15 eV."]}, "run_times": {"this_property": ["Our DFT code, r²SCAN single point with density of states (20 atoms, 7×7×7 k-mesh, 13×13×13 k-mesh for the density of states, spin-polarised): 44 s on 16 vCPUs (AMD EPYC)."]}}